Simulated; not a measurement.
{"formula": "Ni12IrGe3", "space_group": "P4/mmm", "property": "Bader charges", "method": {"name": "r²SCAN, with Bader's analysis of the density", "program": "our DFT code", "known_error": "In our tests on over 100 crystals, our DFT code's and VASP's mean charges of an element differed by 0.01 e in the median, and by about 0.3 e at most, in perchlorates, where our DFT code's match a calculation with all the electrons."}, "notes": ["Sites are numbered by element in the order of the structure's list, and are given only where an element's atoms differ by 0.05 e or more.", "A Bader charge is not an oxidation state: in a salt it's usually smaller, and in an alloy it also counts how the atoms share the space.", "Our own script averages the atoms' charges, and gives any maximum of the density on a bond between two like atoms of a non-metal or metalloid to those atoms.", "Electrons between the atoms, as in an electride, count as an atom's unless the density has a maximum there.", "The values leave out spin–orbit coupling.", "The remaining notes are on the crystal's structure and ground state.", "The magnetic orders were compared without spin–orbit coupling, which is strong on Ir, and can change which is lowest.", "r²SCAN can give a metal moments that are too large, or that the real one lacks, and can choose the wrong order."], "caution": "The crystal's structure or ground state is in some doubt; see the notes after the results.", "structure": {"cell": {"a": 3.553, "c": 14.195}, "sites": [["Ni", "1a", 0, 0, 0], ["Ni", "1b", 0, 0, 0.5], ["Ni", "2g", 0, 0, 0.2526], ["Ni", "4i", 0, 0.5, 0.1277], ["Ni", "4i", 0, 0.5, 0.3761], ["Ir", "1c", 0.5, 0.5, 0], ["Ge", "1d", 0.5, 0.5, 0.5], ["Ge", "2h", 0.5, 0.5, 0.253]], "relaxed_in": "r²SCAN", "starting_structure": "a calculated one from the Alexandria database"}, "values": {"mean_charges_e": {"Ni": 0.0, "Ir": -0.51, "Ge": 0.18}, "charges_of_unlike_sites_e": {"Ni1": 0.17, "Ni2": -0.07, "Ni3": -0.06, "Ni4": 0.06, "Ni5": -0.07}, "mean_basin_volumes_Å3": {"Ni": 10.5, "Ir": 15.9, "Ge": 12.5}}, "ground_state": {"method": "r²SCAN", "program": "our DFT code", "energy_above_hull_meV_per_atom": 35, "magnetic_order": "ferromagnetic", "kind_of_order_is_decided_in_this_method": false}, "notes_on_the_results": {"notes": ["The remaining notes are on the crystal's structure and ground state.", "The magnetic order is undecided, since the lowest states are too close to rank with confidence."]}, "run_times": {"this_property": ["Our DFT code, r²SCAN single point with Bader charges (16 atoms, 1,352 k-points, spin-polarised): 1.8 min on 16 vCPUs (AMD EPYC)."]}}